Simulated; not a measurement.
{"formula": "Ga4Se3S", "space_group": "P6_3mc", "property": "Seebeck coefficient against doping and temperature", "of": {"carriers": "holes"}, "method": {"name": "Boltzmann equation at a constant relaxation time, on r²SCAN's bands with spin–orbit coupling and without rVV10", "program": "The DFT code and BoltzTraP2 26.3.1", "known_error": "In our only tests with gaps over 1 eV in r²SCAN, on three oxides and TiCoSb, whose gaps reach 2.2 eV, it fell short of all 14 measured coefficients, typically by a third. Our checks add no k-points between the lines that a note describes, so a value can occasionally be off by several times what they show, above all where many bands cross near an edge, as in a supercell."}, "notes": ["Each mass is that of one parabolic band with as many holes and the same conductivity or Seebeck coefficient.", "The values without an axis are for grains of all orientations side by side.", "While one sign of carrier conducts, the coefficient depends on how the relaxation time changes with energy, and not on its length. The second set of values has scattering in proportion to the density of states, which in doped crystals missed measurements by more, nearly always falling short, and sometimes had the wrong sign.", "The highest power factor is sought among the dopings of 10¹⁷ to 10²¹ per cm³ that give the coefficient the carriers' own sign, and leave the Fermi level within 0.5 eV of the gap.", "Doping only moves the Fermi level in the static crystal's bands, which is crude at 10²¹ per cm³. Phonon drag and polarons are left out, and whether the crystal can be so doped or so heated isn't calculated.", "The remaining notes are on the crystal's structure and ground state.", "The gap in r²SCAN+rVV10 is typically 20 to 30% too narrow, by our tests."], "values": {"net_doping_per_cm3": [1e+18, 1e+19, 1e+20, 1e+21], "seebeck_coefficient_microvolt_per_K": {"300 K": [456, 262, null, 20], "600 K": [540, 343, 157, 33], "900 K": [590, 392, 201, 50]}, "seebeck_coefficient_with_scattering_by_density_of_states_microvolt_per_K": {"300 K": [410, 218, null, 5], "600 K": [495, 299, null, null], "900 K": [544, 346, 157, null]}, "seebeck_coefficient_by_axis_microvolt_per_K": {"a": {"300 K": [472, 278, 113, 30], "600 K": [570, 373, 187, 58], "900 K": [626, 429, 237, 85]}, "c": {"300 K": [453, 259, null, null], "600 K": [null, null, null, null], "900 K": [null, null, null, null]}}, "conductivity_over_relaxation_time_1e18_per_ohm_m_s": {"300 K": [0.066, 0.65, 5.9, 38], "600 K": [0.058, 0.58, null, null], "900 K": [null, null, null, null]}, "conductivity_over_relaxation_time_by_axis_1e18_per_ohm_m_s": {"a": {"300 K": [0.016, 0.16, 1.7, 19], "600 K": [0.017, 0.17, 1.7, 19], "900 K": [0.018, 0.18, 1.8, 19]}, "c": {"300 K": [0.17, 1.6, 14, null], "600 K": [null, null, null, null], "900 K": [null, null, null, null]}}, "undoped_seebeck_coefficient_microvolt_per_K": {"900 K": null}, "undoped_seebeck_coefficient_with_scattering_by_density_of_states_microvolt_per_K": {"900 K": null}, "undoped_seebeck_coefficient_by_axis_microvolt_per_K": {"a": {"900 K": -680}, "c": {"900 K": null}}, "undoped_conductivity_over_relaxation_time_1e18_per_ohm_m_s": {"900 K": 0.00066}, "undoped_conductivity_over_relaxation_time_by_axis_1e18_per_ohm_m_s": {"a": {"900 K": 0.00054}, "c": {"900 K": null}}, "undoped_carriers_of_each_sign_per_cm3": {"900 K": 6200000000000000.0}, "fermi_level_below_the_valence_band_top_eV": {"300 K": [-0.07, -0.01, 0.09, 0.41], "600 K": [-0.2, -0.08, 0.07, 0.41], "900 K": [-0.36, -0.17, 0.03, 0.4]}, "conductivity_mass_in_electron_masses": {"300 K": [0.43, 0.43, 0.48, 0.73], "600 K": [0.48, 0.49, null, null], "900 K": [null, null, null, null]}, "seebeck_mass_in_electron_masses": {"300 K": [0.75, 0.75, null, null], "600 K": [0.72, 0.72, 0.7, null], "900 K": [0.71, 0.7, 0.7, 0.56]}, "highest_power_factor_over_relaxation_time_1e10_W_per_m_K2_s": {"300 K": null, "600 K": null, "900 K": null}, "doping_at_that_power_factor_per_cm3": {"300 K": null, "600 K": null, "900 K": null}, "seebeck_coefficient_at_that_power_factor_microvolt_per_K": {"300 K": null, "600 K": null, "900 K": null}, "gap_of_these_bands_eV": 1.55}, "structure": {"cell": {"a": 3.712, "c": 31.907}, "sites": [["Ga", "2a", 0, 0, 0], ["Ga", "2a", 0, 0, 0.0763], ["Ga", "2b", "1/3", "2/3", 0.2467], ["Ga", "2b", "1/3", "2/3", 0.3228], ["Se", "2a", 0, 0, 0.2098], ["Se", "2a", 0, 0, 0.3597], ["Se", "2b", "1/3", "2/3", 0.9632], ["S", "2b", "1/3", "2/3", 0.108]], "relaxed_in": "r²SCAN+rVV10", "starting_structure": "a calculated one, made by putting other elements into a structure from the Materials Project or the Crystallography Open Database and relaxing it with the learned potential PET-OMat"}, "ground_state": {"method": "r²SCAN+rVV10", "program": "dft", "energy_above_hull_meV_per_atom": 8, "magnetic_order": "none"}, "notes_on_the_results": {"notes": ["The bands have a gap of 1.55 eV, against a gap of 1.57 eV without spin–orbit coupling.", "The sums count the calculated bands' states within 1.2 eV of the band edges, with BoltzTraP2's limit on the Fermi function's argument (fd._FD_XMAX) set to 60. For the second set, our script finds the mean squared velocity at each energy in bins of 0.005 meV, on up to eight randomly shifted k-meshes.", "BoltzTraP2 interpolated the bands from 265 k-points that symmetry leaves distinct, and misses further points near the edges by about 1 meV. The crystal's lattice planes lie up to 31.9 Å apart, so each k-point near a band edge was put on a line of 16 across the zone, at right angles to those planes. As a check, the sums were repeated with lines of half as many, and with a Fourier series that is smoother from one line to the next, each time with other random shifts. That changes the given tables of Seebeck coefficients and conductivities by 5% or less, with a coefficient's size taken as at least 86 μV/K and at most 500. Any that it changes by over 5%, or doesn't give, is null, as is an axis's coefficient wherever its conductivity is. So is any mass or power factor that rests on one, or itself changes by over 10%, or whose best doping isn't settled.", "The undoped values hang on the gap, and the coefficient above all on the assumption that electrons and holes have the same relaxation time. At 900 K they hold only for a perfect crystal, since a real one's defects can outnumber so few carriers. At 300 and 600 K so few carriers cross the gap that they aren't given."]}, "run_times": {"this_property": ["r²SCAN single point, 2 runs (16 atoms): 29 s (36 k-points) and 29 s (200 k-points) on 4 vCPUs (AMD EPYC).", "r²SCAN single point with band energies, 3 runs (16 atoms, 36 k-points): from 14 s (bands at 10 k-points) to 38 s (bands at 42 k-points) on 4 vCPUs, summing to 86 s.", "r²SCAN+SOC single point with band energies (16 atoms, 36 k-points, bands at 28 k-points): 2.1 min on 4 vCPUs (Intel Xeon 6975P-C).", "r²SCAN+SOC single point with band energies (16 atoms, 36 k-points, bands at 63 k-points): 5 s on one H100 GPU.", "r²SCAN+SOC single point with band energies (16 atoms, 36 k-points, bands at 30 k-points): 24 s on 16 vCPUs (AMD EPYC).", "r²SCAN+SOC single point with band energies (16 atoms, 36 k-points, bands at 182 k-points): 10 min on 16 vCPUs (Intel Xeon).", "BoltzTraP2, band interpolation and Boltzmann transport, 3 runs (16 atoms, 36 bands): from 31 s (149 irreducible k-points) to 2.2 min (265 irreducible k-points) on 4 vCPUs (AMD EPYC), summing to 4.5 min.", "Together these used 3.4 vCPU-hours and 5 s of an H100."]}}